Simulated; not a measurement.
{"material": "amorphous SiO₂/largely crystalline HfO₂ with an oxide layer of 50% La and 50% Li", "family": "dipole layers between amorphous silica and largely crystalline hafnia", "design": {"dopant": "La", "codopant": "Li", "share": 50}, "added_cations_1e14_per_cm2": {"La": 3.63, "Li": 3.63}, "method": "Learned potentials made this structure. NEP89 quenched the two films, and PET-MAD relaxed them, and then, with every mass set to 25 u, melted the middle of the stack at 5000 K, held it at 3200 K for 4.5 ps, cooled it to 1400 K in 9 ps and then to 100 K, and relaxed it. r²SCAN at 500 eV (PAW, Γ point, dipole correction) then relaxed it for up to 12 steps, towards 0.12 eV/Å. Atoms tagged 0 stayed where the potentials put them, and those tagged 2 moved as one body. The undoped stacks' and crystalline oxides' values were calculated beforehand in the DFT code, with the same PAW files. A threshold shift is the vacuum step of a blank, which is the same stack with a layer of HfO₂, less this stack's.", "check_against_measurements": "This method missed its check: for six elements, differences between mean shifts were 0.32 V off, where 0.25 was allowed and predicting no change gives 0.44. That supports a large change's direction, and not its size. The other quantities are unchecked. No measured shift was compared for Li.", "limits": "There is no silicon channel, gate metal or fixed charge, and the layer was put at the interface by hand. The potentials have no explicit long-range electrostatics. PET-MAD's energies favour large dipoles more than r²SCAN's do, so it probably exaggerates differences between layers. The slab's free faces can set its gap. The melt's height is fixed by an assumed volume for each oxide, which the added thickness mostly repeats.", "note": "This is one small glass. Its step scatters from glass to glass by 0.6 to 1.2 V, depending on the layer, so only the mean of many is a prediction. A state's shares are as the DFT code divides it among the atoms, and another division would give other shares.", "zero_of_the_shifts": "The blank only adds HfO₂ to HfO₂, which should shift nothing, yet its vacuum step lies 0.26 ± 0.05 V from that of the stack with no layer, for an unknown cause. So the zero of these shifts is unsure by about that much, and those from the blank were mostly more negative than the measured ones.", "threshold_shift_of_all_cells_V": {"mean": -0.989, "standard_error": 0.079, "cells": 128, "mean_from_the_stack_with_no_layer": -0.724}, "r2SCAN": {"vacuum_step_hafnia_less_silica_eV": -0.72, "slab_gap_eV": 4.54, "highest_filled_state_shares": {"Si": 0.0, "O": 0.95, "Hf": 0.05, "La": 0.0, "Li": 0.0}, "lowest_empty_state_shares": {"Si": 0.0, "O": 0.39, "Hf": 0.61, "La": 0.0, "Li": 0.0}, "threshold_shift_V": -1.255, "largest_force_left_eV_per_angstrom": 0.085, "dopants": {"La": {"effective_coordination_number": 4.86, "oxygen_bond_angstrom": 2.401, "share_of_its_oxygens_on_Si": 0.57, "share_of_its_oxygens_on_Hf": 0.62}, "Li": {"effective_coordination_number": 2.22, "oxygen_bond_angstrom": 1.92, "share_of_its_oxygens_on_Si": 1.0, "share_of_its_oxygens_on_Hf": 0.38}}, "Si_O_Si_bridges": 40, "oxygens_on_one_Si": 16, "O_O_bonds": 0}, "structure_from_the_learned_potentials": {"cell_angstrom": [10.5, 10.5, 29.0], "elements": "Si Si O O O Si O Si Si O O Si O O Si O O O O O O Si O O Si Si Si Si O O O Si O O O O Si O Si O O O O O Si O O O Si O O Si O Si O O Si O O O Si O Si O O O O O Si O Si O O O O Hf O Hf O Hf O O Hf O Hf Hf O O Hf O O O Hf O Hf O Hf O O O Hf O Hf O Hf Hf O Hf O O O O O O O O O O O O Hf O O O O Hf Hf O O Hf O O O Hf Hf Hf O Hf O O Hf O O O O O La La Li O Li La Li O O O Li La O O", "tags": "0110110001000111101101101011110110011101111111001001001110100000110001002121111122221222211212122111112211122121112121212212121212222122211122111111111111111111", "positions_angstrom": [[5.265, 9.789, 6.387], [7.508, 5.809, 9.433], [3.303, 9.317, 14.237], [4.364, 3.748, 6.792], [8.639, 5.358, 10.579], [1.745, 5.356, 12.589], [2.082, 4.79, 7.443], [4.171, 7.804, 8.401], [0.012, 1.104, 7.114], [8.296, 0.171, 12.719], [4.382, 6.175, 8.12], [0.307, 8.926, 6.123], [2.952, 1.602, 7.597], [2.216, 0.524, 15.946], [7.006, 9.822, 12.283], [9.026, 7.732, 14.041], [5.95, 5.639, 12.543], [5.263, 8.869, 7.765], [10.189, 3.188, 11.273], [6.374, 10.258, 10.9], [6.665, 4.502, 8.913], [2.888, 9.443, 10.622], [1.808, 2.924, 9.349], [0.81, 10.486, 6.226], [4.354, 9.212, 13.047], [8.231, 9.89, 6.36], [9.552, 8.797, 15.135], [6.067, 7.095, 11.79], [3.308, 5.03, 12.21], [0.207, 1.54, 13.476], [0.596, 0.721, 8.612], [4.827, 4.434, 12.355], [1.453, 6.657, 13.436], [3.448, 6.298, 5.751], [4.139, 8.991, 5.461], [7.422, 9.312, 18.103], [10.436, 3.014, 12.912], [7.456, 2.295, 10.224], [2.056, 1.378, 8.93], [1.482, 8.942, 11.06], [9.275, 8.243, 9.93], [0.507, 9.364, 14.548], [6.395, 6.757, 10.219], [4.918, 3.415, 13.603], [10.097, 4.614, 10.497], [8.924, 3.246, 13.459], [1.498, 8.148, 5.332], [10.365, 4.466, 8.919], [2.014, 9.626, 15.221], [6.758, 9.815, 5.701], [2.825, 8.132, 7.542], [6.252, 3.201, 9.785], [8.307, 6.558, 8.212], [2.994, 7.885, 5.935], [3.816, 8.304, 9.889], [2.934, 0.377, 9.803], [5.867, 3.111, 14.931], [8.932, 0.849, 6.751], [7.237, 8.14, 12.249], [9.318, 9.075, 5.433], [3.603, 5.219, 7.012], [0.397, 2.699, 7.004], [4.455, 2.186, 7.399], [5.073, 0.924, 6.562], [5.231, 3.616, 11.01], [0.73, 5.566, 11.237], [5.297, 2.321, 8.798], [10.45, 8.149, 7.541], [1.056, 3.74, 8.112], [4.691, 7.768, 12.387], [9.045, 8.014, 8.37], [8.076, 9.159, 7.793], [2.165, 5.48, 23.608], [0.285, 9.646, 18.039], [9.161, 5.48, 23.605], [9.214, 8.197, 18.401], [5.791, 8.074, 16.222], [4.012, 5.47, 19.474], [4.159, 4.402, 17.829], [7.347, 0.36, 19.461], [9.154, 2.671, 23.664], [2.16, 0.23, 23.614], [0.412, 1.522, 23.242], [0.416, 0.268, 21.659], [9.329, 3.021, 18.016], [9.167, 9.359, 22.145], [9.166, 0.231, 23.616], [0.411, 2.994, 21.856], [3.913, 6.77, 23.241], [6.894, 1.858, 14.628], [9.115, 6.723, 19.745], [5.662, 7.92, 23.668], [7.451, 5.485, 19.476], [5.658, 0.229, 23.601], [2.191, 8.6, 18.141], [7.42, 0.263, 21.658], [2.164, 4.107, 22.137], [6.826, 1.32, 17.67], [0.124, 4.536, 17.736], [5.656, 4.208, 19.979], [5.575, 2.913, 18.237], [5.673, 9.483, 19.994], [9.158, 4.105, 22.139], [7.399, 5.516, 21.659], [0.338, 5.47, 19.5], [4.11, 0.357, 19.568], [6.562, 4.485, 15.338], [5.656, 4.11, 22.141], [2.165, 2.672, 23.665], [9.203, 4.223, 19.996], [2.163, 7.922, 23.667], [5.734, 1.577, 19.875], [2.198, 9.907, 19.872], [3.675, 1.888, 18.433], [7.417, 8.24, 21.856], [8.987, 1.534, 19.407], [5.658, 5.478, 23.619], [9.139, 9.569, 20.026], [3.901, 0.261, 21.653], [5.766, 6.667, 19.696], [5.664, 9.351, 22.138], [5.655, 2.67, 23.665], [7.445, 3.957, 18.067], [3.914, 8.236, 21.848], [2.169, 4.665, 19.974], [3.908, 1.52, 23.235], [8.922, 1.422, 14.535], [3.91, 2.984, 21.84], [7.482, 6.782, 17.843], [7.412, 6.769, 23.243], [0.416, 8.24, 21.846], [0.417, 5.517, 21.654], [7.405, 2.99, 21.846], [0.252, 0.451, 19.524], [0.416, 6.774, 23.237], [2.164, 9.358, 22.139], [3.917, 5.513, 21.657], [5.665, 8.089, 18.277], [2.095, 8.313, 16.193], [0.851, 7.238, 18.707], [7.408, 1.524, 23.237], [9.168, 7.92, 23.668], [4.921, 2.46, 16.106], [9.524, 2.235, 16.226], [8.536, 10.039, 15.398], [3.625, 7.228, 18.544], [5.967, 10.491, 16.007], [2.286, 2.686, 16.859], [7.513, 0.475, 9.654], [0.794, 2.038, 18.503], [1.176, 6.914, 15.264], [10.194, 7.981, 11.966], [4.865, 0.778, 10.695], [1.147, 4.02, 13.336], [4.191, 9.662, 17.908], [3.761, 10.096, 11.845], [8.249, 2.166, 11.812], [7.344, 6.533, 15.519], [9.62, 7.803, 16.425], [5.788, 9.882, 13.492]]}, "structure_after_r2SCAN": {"cell_angstrom": [10.5, 10.5, 29.0], "elements": "Si Si O O O Si O Si Si O O Si O O Si O O O O O O Si O O Si Si Si Si O O O Si O O O O Si O Si O O O O O Si O O O Si O O Si O Si O O Si O O O Si O Si O O O O O Si O Si O O O O Hf O Hf O Hf O O Hf O Hf Hf O O Hf O O O Hf O Hf O Hf O O O Hf O Hf O Hf Hf O Hf O O O O O O O O O O O O Hf O O O O Hf Hf O O Hf O O O Hf Hf Hf O Hf O O Hf O O O O O La La Li O Li La Li O O O Li La O O", "tags": "0110110001000111101101101011110110011101111111001001001110100000110001002121111122221222211212122111112211122121112121212212121212222122211122111111111111111111", "positions_angstrom": [[5.265, 9.789, 6.387], [7.557, 5.775, 9.446], [3.459, 9.092, 14.238], [4.364, 3.748, 6.792], [8.696, 5.321, 10.59], [1.857, 5.198, 12.58], [2.082, 4.79, 7.443], [4.171, 7.804, 8.401], [0.012, 1.104, 7.114], [8.504, -0.123, 12.762], [4.382, 6.175, 8.12], [0.307, 8.926, 6.123], [2.952, 1.602, 7.597], [2.525, 0.192, 16.094], [7.159, 9.618, 12.328], [9.26, 7.486, 14.077], [6.047, 5.484, 12.628], [5.263, 8.869, 7.765], [10.181, 3.118, 11.283], [6.544, 10.149, 10.968], [6.665, 4.502, 8.913], [2.934, 9.464, 10.653], [1.811, 2.925, 9.343], [0.81, 10.486, 6.226], [4.476, 9.08, 13.028], [8.231, 9.89, 6.36], [9.777, 8.495, 15.228], [6.16, 6.929, 11.853], [3.429, 4.785, 12.299], [0.351, 1.359, 13.375], [0.596, 0.721, 8.612], [4.966, 4.228, 12.461], [1.615, 6.529, 13.388], [3.448, 6.298, 5.751], [4.139, 8.991, 5.461], [7.862, 8.716, 18.242], [10.512, 2.854, 12.902], [7.525, 2.214, 10.151], [2.056, 1.378, 8.93], [1.54, 8.96, 11.123], [9.277, 8.248, 9.929], [0.741, 9.106, 14.728], [6.441, 6.666, 10.269], [5.137, 3.171, 13.684], [10.146, 4.546, 10.514], [9.029, 3.015, 13.54], [1.498, 8.148, 5.332], [10.365, 4.466, 8.919], [2.272, 9.322, 15.351], [6.758, 9.815, 5.701], [2.825, 8.132, 7.542], [6.317, 3.15, 9.764], [8.307, 6.558, 8.212], [2.994, 7.885, 5.935], [3.824, 8.32, 9.879], [2.934, 0.407, 9.852], [6.076, 2.73, 15.011], [8.932, 0.849, 6.751], [7.359, 7.941, 12.31], [9.318, 9.075, 5.433], [3.603, 5.219, 7.012], [0.397, 2.699, 7.004], [4.455, 2.186, 7.399], [5.073, 0.924, 6.562], [5.371, 3.477, 11.075], [0.845, 5.437, 11.218], [5.297, 2.321, 8.798], [10.45, 8.149, 7.541], [1.056, 3.74, 8.112], [4.779, 7.645, 12.337], [9.045, 8.014, 8.37], [8.076, 9.159, 7.793], [2.611, 4.835, 23.735], [0.71, 9.071, 18.159], [9.606, 4.835, 23.732], [9.646, 7.606, 18.507], [6.22, 7.582, 16.317], [4.45, 4.917, 19.619], [4.57, 3.844, 17.989], [7.756, -0.254, 19.59], [9.6, 2.026, 23.791], [2.605, -0.416, 23.741], [0.857, 0.876, 23.369], [0.861, -0.377, 21.786], [9.766, 2.426, 18.14], [9.613, 8.714, 22.272], [9.611, -0.414, 23.743], [0.857, 2.349, 21.983], [4.358, 6.125, 23.367], [7.13, 1.516, 14.656], [9.555, 6.115, 19.852], [6.108, 7.275, 23.794], [7.89, 4.885, 19.585], [6.104, -0.416, 23.728], [2.613, 8.021, 18.223], [7.866, -0.382, 21.785], [2.609, 3.462, 22.264], [7.125, 0.704, 17.792], [0.609, 3.922, 17.865], [6.078, 3.616, 20.11], [5.981, 2.332, 18.404], [6.094, 8.861, 20.113], [9.604, 3.46, 22.266], [7.844, 4.871, 21.785], [0.781, 4.881, 19.618], [4.54, -0.246, 19.7], [6.762, 4.077, 15.507], [6.101, 3.464, 22.268], [2.611, 2.027, 23.792], [9.663, 3.61, 20.108], [2.608, 7.277, 23.793], [6.17, 0.975, 20.043], [2.633, 9.276, 19.976], [4.109, 1.32, 18.618], [7.863, 7.595, 21.982], [9.384, 0.898, 19.471], [6.104, 4.833, 23.746], [9.582, 8.939, 20.152], [4.346, -0.384, 21.78], [6.216, 6.08, 19.795], [6.109, 8.706, 22.264], [6.101, 2.025, 23.792], [7.871, 3.34, 18.221], [4.359, 7.591, 21.974], [2.611, 4.075, 20.093], [4.353, 0.875, 23.361], [9.15, 1.12, 14.553], [4.355, 2.339, 21.967], [7.924, 6.185, 17.939], [7.858, 6.124, 23.369], [0.861, 7.595, 21.972], [0.863, 4.872, 21.78], [7.851, 2.345, 21.973], [0.667, -0.162, 19.656], [0.861, 6.128, 23.363], [2.61, 8.713, 22.266], [4.363, 4.868, 21.783], [6.111, 7.515, 18.375], [2.453, 7.959, 16.248], [1.262, 6.627, 18.724], [7.854, 0.878, 23.363], [9.613, 7.275, 23.795], [5.196, 1.989, 16.183], [9.822, 1.803, 16.277], [8.755, 9.73, 15.468], [4.053, 6.651, 18.64], [6.24, 10.024, 16.074], [2.706, 2.287, 17.112], [7.668, 0.355, 9.702], [1.174, 1.449, 18.659], [1.398, 6.741, 15.205], [10.279, 7.892, 11.959], [5.039, 0.714, 10.782], [1.19, 3.896, 13.313], [4.62, 9.102, 18.01], [3.886, 10.032, 11.865], [8.25, 2.05, 11.834], [7.743, 6.045, 15.578], [9.918, 7.432, 16.458], [5.922, 9.694, 13.506]]}, "run_times": ["melt and quench of 2 cells with the learned potential PET-MAD, 64 runs (160 atoms): 3,018 to 5,734 s each on 4 vCPUs (AMD EPYC, Intel Xeon).", "r²SCAN relaxation, 128 runs (160 atoms): 147 to 932 s each on 16 vCPUs (AMD EPYC, Intel Xeon).", "HSE06 single point, 4 runs (160 atoms): 391 to 880 s each on 16 vCPUs (AMD EPYC, Intel Xeon)."]}